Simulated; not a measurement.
{"formula": "Ra2V3HP6O22", "space_group": "P-1", "property": "electric field gradients and quadrupole couplings", "method": {"name": "r²SCAN+U (U = 1 eV on V)", "program": "dft", "known_error": "In our tests on 74 crystals, none a known magnet or with a U, 83 quadrupole couplings lay typically 10% from the measured ones, but small ones can be far off, and in four salts with nearly degenerate d orbitals Fe's Mössbauer splittings were mostly 1.6 to 3 times too large."}, "notes": ["The gradients are for atoms at rest. Vzz is the tensor's principal value of largest size. A coupling is the size of eQVzz/h, for the isotope's tabulated quadrupole moment Q (Stone, IAEA, INDC(NDS)-0833, 2021). A site's number counts its element's sites in the structure's order.", "We haven't compared a gradient at Ra with measurement, so the known error doesn't cover it.", "The gradients are those of the magnetic state, whose order, uneven filling of the orbitals or slight distortion can give a site a gradient or an asymmetry that the structure's symmetry forbids. Where it makes a site's atoms differ, the largest is given. An NQR line leaves out the hyperfine field of that order, which would split it.", "Our tests had no ²H. Where water or a CH₃, NH₃ or NH₄ group turns, a measured coupling is an average, and can be far smaller.", "The values leave out spin–orbit coupling.", "The remaining notes are on the crystal's structure and ground state.", "Nearly all the compounds of Ra from which the hull is built are copies of like elements' compounds, so a missing competing phase is likelier than usual.", "In our tests on oxides, the gap in r²SCAN with a U missed measured ones by 0.5 eV on average, and was about as often too wide as too narrow.", "r²SCAN+U can choose the wrong magnetic order, or give one to a crystal that really has none."], "caution": "Some of these results are doubtful; see the notes after them.", "values": {"sites": {"Ra": {"Vzz_1e21_V_per_m2": 20.3, "asymmetry": 0.15}, "V1": {"Vzz_1e21_V_per_m2": -6.06, "asymmetry": 0.52, "Vzz_axis": "at 74° to its shortest bond (to O)", "isotope": "51V", "quadrupole_coupling_size_MHz": 7.62, "highest_NQR_line_MHz": 1.59}, "V2": {"Vzz_1e21_V_per_m2": -8.52, "asymmetry": 0.1, "Vzz_axis": "towards a neighbouring O", "isotope": "51V", "quadrupole_coupling_size_MHz": 10.7, "highest_NQR_line_MHz": 2.29}, "H": {"Vzz_1e21_V_per_m2": -0.55, "asymmetry": 0.87, "isotope": "2H", "quadrupole_coupling_size_MHz": 0.038, "highest_NQR_line_MHz": 0.037}, "P1": {"Vzz_1e21_V_per_m2": 2.79, "asymmetry": 0.3}, "P2": {"Vzz_1e21_V_per_m2": 4.73, "asymmetry": 0.18}, "P3": {"Vzz_1e21_V_per_m2": 4.89, "asymmetry": 0.51}, "O1": {"Vzz_1e21_V_per_m2": 9.66, "asymmetry": 0.12, "isotope": "17O", "quadrupole_coupling_size_MHz": 5.98, "highest_NQR_line_MHz": 1.79}, "O2": {"Vzz_1e21_V_per_m2": 9.09, "asymmetry": 0.12, "isotope": "17O", "quadrupole_coupling_size_MHz": 5.62, "highest_NQR_line_MHz": 1.68}, "O3": {"Vzz_1e21_V_per_m2": 8.85, "asymmetry": 0.44, "isotope": "17O", "quadrupole_coupling_size_MHz": 5.48, "highest_NQR_line_MHz": 1.59}, "O4": {"Vzz_1e21_V_per_m2": 9.11, "asymmetry": 0.28, "isotope": "17O", "quadrupole_coupling_size_MHz": 5.64, "highest_NQR_line_MHz": 1.67}, "O5": {"Vzz_1e21_V_per_m2": 9.42, "asymmetry": 0.03, "isotope": "17O", "quadrupole_coupling_size_MHz": 5.83, "highest_NQR_line_MHz": 1.75}, "O6": {"Vzz_1e21_V_per_m2": 7.96, "asymmetry": 0.15, "isotope": "17O", "quadrupole_coupling_size_MHz": 4.93, "highest_NQR_line_MHz": 1.47}, "O7": {"Vzz_1e21_V_per_m2": 9.0, "asymmetry": 0.29, "isotope": "17O", "quadrupole_coupling_size_MHz": 5.57, "highest_NQR_line_MHz": 1.65}, "O8": {"Vzz_1e21_V_per_m2": 13.5, "asymmetry": 0.48, "isotope": "17O", "quadrupole_coupling_size_MHz": 8.34, "highest_NQR_line_MHz": 2.4}, "O9": {"Vzz_1e21_V_per_m2": 9.29, "asymmetry": 0.87, "isotope": "17O", "quadrupole_coupling_size_MHz": 5.75, "highest_NQR_line_MHz": 1.55}, "O10": {"Vzz_1e21_V_per_m2": 9.8, "asymmetry": 0.27, "isotope": "17O", "quadrupole_coupling_size_MHz": 6.06, "highest_NQR_line_MHz": 1.79}, "O11": {"Vzz_1e21_V_per_m2": 9.01, "asymmetry": 0.15, "isotope": "17O", "quadrupole_coupling_size_MHz": 5.58, "highest_NQR_line_MHz": 1.67}}}, "structure": {"cell": {"a": 4.865, "b": 8.058, "c": 11.4, "alpha": 88.75, "beta": 88.79, "gamma": 86.95}, "sites": [["Ra", "2i", 0.2744, 0.9936, 0.3223], ["V", "1a", 0, 0, 0], ["V", "2i", 0.2838, 0.5045, 0.2962], ["H", "1h", 0.5, 0.5, 0.5], ["P", "2i", 0.1811, 0.7004, 0.5513], ["P", "2i", 0.23, 0.3045, 0.8433], ["P", "2i", 0.469, 0.2445, 0.0722], ["O", "2i", 0.004, 0.4317, 0.8119], ["O", "2i", 0.0776, 0.3246, 0.3724], ["O", "2i", 0.1421, 0.125, 0.8482], ["O", "2i", 0.1322, 0.6747, 0.4205], ["O", "2i", 0.241, 0.8013, 0.9697], ["O", "2i", 0.2669, 0.8774, 0.5697], ["O", "2i", 0.2965, 0.091, 0.0901], ["O", "2i", 0.3203, 0.3557, 0.9714], ["O", "2i", 0.4129, 0.5661, 0.5866], ["O", "2i", 0.4627, 0.3407, 0.1836], ["O", "2i", 0.4837, 0.3125, 0.7617]], "relaxed_in": "r²SCAN+U (U = 1 eV on V)", "starting_structure": "a guess, made by putting other elements into another crystal's structure, with its cell estimated from like compounds, by learned potentials and a fit to DFT's volumes"}, "ground_state": {"method": "r²SCAN+U", "program": "dft", "energy_above_hull_meV_per_atom": 0, "magnetic_order": "ferromagnetic", "kind_of_order_is_decided_in_this_method": false}, "notes_on_the_results": {"notes": ["By Löwdin's projections, V1's d orbitals hold 3.17 electrons, and dxy + dx²−y² − (dxz + dyz)/2 − dz² is −0.62, with z along the axis of Vzz; V2's d orbitals hold 3.15 electrons, and dxy + dx²−y² − (dxz + dyz)/2 − dz² is −0.67, with z along the axis of Vzz. These counts move charge from anions to cations, so they compare only between sites with like neighbours, and to about 0.03 electron. A positive imbalance makes Vzz more positive, but uneven p orbitals, which aren't counted, often outweigh it.", "Where the asymmetry is near 1, Vzz's sign and axis say little.", "The remaining notes are on the crystal's structure and ground state.", "The magnetic order is undecided, since the lowest states are too close to rank with confidence.", "The electrons with a U may settle in several states, and this is the lowest that a search found in this cell."]}, "run_times": {"this_property": ["r²SCAN+U single point with electric field gradients (34 atoms, 96 k-points, spin-polarised): 73 s on 16 vCPUs (AMD EPYC).", "r²SCAN+U single point (34 atoms, 96 k-points, spin-polarised): 3.4 min on 16 vCPUs (Intel Xeon).", "Together these used 74 vCPU-minutes."]}}